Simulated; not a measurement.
{"formula": "KUPuBr6", "space_group": "P-31c", "property": "magnetic ground state among collinear orders", "method": {"name": "r²SCAN+U (U = 1 eV on uranium and 1 eV on Pu)", "program": "dft", "known_error": "Our tests don't give its error for the magnetic order of a compound of Np or Pu, and it can choose the wrong order, or give one to a crystal that really has none."}, "notes": ["The moments are spins alone, and a site's is that within a sphere whose radius is about 0.4 of its atom's shortest bond.", "The values with spin–orbit coupling rest on a further run, with no atom moved and the spins started along c. All the others leave it out. A small change in an actinide's spin doesn't show that the coupling matters little.", "The moments on uranium and plutonium are the spins alone, without the orbital moment, which opposes the spin and is usually as large or larger. The real moments on uranium and plutonium, and their order, may be quite different, or they may vanish. With five 5f electrons plutonium's real moment is about 1 μB at most, and with six it is zero, so a larger spin here doesn't mean a larger real moment.", "The ground state's two gaps alone don't show whether spin–orbit coupling has inverted the bands.", "In our tests on UO₂, CeO₂ and CeF₃, the gap in r²SCAN+U was about 1 to 3 eV too narrow (against the measured gaps in Chen and Kaltsoyannis, J. Phys. Chem. C 126, 11426, 2022; Lukens et al., Chemical Science, 2023; and Itoh et al., Journal of Luminescence, 2009).", "With spin–orbit coupling a gap in r²SCAN+U is usually too narrow, unless the bands are inverted, so it needn't be nearer the real one than the gap without."], "caution": "Some of these results are doubtful; see the notes after them.", "structure": {"cell": {"a": 7.683, "c": 13.977}, "sites": [["K", "2b", 0, 0, 0], ["U", "2c", "1/3", "2/3", 0.25], ["Pu", "2d", "2/3", "1/3", 0.25], ["Br", "12i", 0.0083, 0.3658, 0.1298]], "relaxed_in": "r²SCAN+U (U = 1 eV on uranium and 1 eV on Pu)", "starting_structure": "a calculated one from the Alexandria database"}, "values": {"magnetic_order": "ferromagnetic", "kind_of_order_is_decided_in_this_method": false, "net_moment_μB_per_formula_unit": 9.0, "magnetisation_T": 0.29, "site_moments_μB": {"U": 2.82, "Pu": 5.54}, "with_spin_orbit": {"sizes_of_spin_moments_μB": {"U": 2.72, "Pu": 5.36}, "net_spin_moment_μB_per_formula_unit": 8.76}, "without_it_on_the_same_k_points": {"sizes_of_spin_moments_μB": {"U": 2.82, "Pu": 5.54}, "net_spin_moment_μB_per_formula_unit": 9.0}, "list_of_orders": [{"order": "parallel spins", "energy_meV_per_magnetic_atom": 0}, {"order": "spins opposed in none of the Pu–U pairs at 4.44 Å and half at 6.99 Å", "energy_meV_per_magnetic_atom": 0.1}, {"order": "spins opposed in none of the Pu–U pairs at 4.44 Å and all at 6.99 Å", "energy_meV_per_magnetic_atom": 0.1}, {"order": "spins opposed in 1/3 of the Pu–U pairs at 4.44 Å and none at 6.99 Å", "energy_meV_per_magnetic_atom": 6.9}, {"order": "spins opposed in all of the Pu–U pairs at 4.44 Å and none at 6.99 Å", "energy_meV_per_magnetic_atom": 22}, {"order": "Pu opposed to U (spins opposed in all of the Pu–U pairs at 4.44 Å and all at 6.99 Å)", "energy_meV_per_magnetic_atom": 22}]}, "ground_state": {"method": "r²SCAN+U", "program": "dft", "energy_above_hull_meV_per_atom": 37}, "notes_on_the_results": {"notes": ["By their coarse meshes of k-points, the list's energies can be several meV off.", "The lowest calculated mixture of competing phases rests on the fitted energy of U, with which that metal's compounds can be off by 1 eV for each of its atoms. Alloys and other metal-rich compounds of U are left out in r²SCAN+U, and one of them might lower the mixture.", "The magnetic order is undecided, since the lowest states are too close to rank with confidence. One of them has opposed spins and no net moment, and the values are for another.", "This is the lowest state found from 13 collinear starts. The list's distances and energies, per U or Pu atom, are from rougher runs with fewer k-points, on the structure relaxed from parallel spins. The list leaves out further states, from +6.9 up.", "The electrons with a U may settle in several states, and this is the lowest that a search found in this cell. A run that starts from free atoms' orbitals, with high parallel spins, ends instead in another insulating state. That lies 5 meV per atom above the lowest state that a search of the orbitals finds, with both on a starting guess that a learned potential had relaxed and DFT hadn't."]}}